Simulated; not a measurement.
{"formula": "Ca4AsNTe", "space_group": "Cmcm", "property": "core-level binding energy in X-ray photoemission", "of": {"line": "N 1s"}, "method": {"name": "HSE06 without the valence electrons' spin–orbit coupling, with a core electron taken out of one atom in a supercell of 56 atoms, and the valence electrons relaxed (ΔSCF)", "program": "dft", "known_error": "In our tests without moments, this calculation in HSE06 missed 25 measured lines of B to Ti by 0.45 eV on average, mostly on the low side."}, "notes": ["The hole leaves the supercell charged. The DFT code adds 0.23 eV for its periodic images, with the electrons' permittivity of 6.7 to 7.2 that it gives in r²SCAN.", "Counted from the valence band's top, an energy tells as much of that top as of the atom's charge, and a spectrum that is counted from the Fermi level would lie higher.", "If the valence band's top is mainly of the p states of Te, spin–orbit coupling would raise it, and the energy with it, by tenths of an eV.", "The energies are the calculation's own, with no measured line to set their scale. In the supercell, the DFT code's search for a lower state of the electrons was off. Satellites, vibrations and surfaces are left out.", "The remaining notes are on the crystal's structure and ground state.", "Without spin–orbit coupling, a narrow gap in r²SCAN+rVV10 of a compound of Sb, Te, Hg or Tl can be too wide as well as too narrow."], "values": {"binding_energy_from_the_valence_band_top_eV": 393.8, "counted_from": "the valence band's top"}, "structure": {"cell": {"a": 6.635, "b": 15.467, "c": 6.642}, "sites": [["Ca", "4c", 0, 0.0831, 0.25], ["Ca", "4c", 0, 0.4031, 0.25], ["Ca", "8d", 0.25, 0.25, 0], ["As", "4c", 0, 0.8872, 0.25], ["N", "4c", 0, 0.2505, 0.25], ["Te", "4c", 0, 0.6042, 0.25]], "relaxed_in": "r²SCAN+rVV10", "starting_structure": "a calculated one from the Alexandria database"}, "ground_state": {"method": "r²SCAN+rVV10", "program": "dft", "energy_above_hull_meV_per_atom": 8, "magnetic_order": "none"}, "notes_on_the_results": {"notes": ["The same calculation in plain r²SCAN gives 394.61 eV. Part of that difference is the core's own, and alike in all of the element's crystals."]}, "run_times": {"this_property": ["HSE06 single point (14 atoms, 24 k-points): 24 s on 16 vCPUs (AMD EPYC).", "r²SCAN DFPT permittivity and Born charges with their ground state (14 atoms, 120 k-points, further k-points of its own for the field's response): 86 s on 16 vCPUs (AMD EPYC).", "pydefect, image-charge correction: 2 s on 4 vCPUs (AMD EPYC).", "HSE06 ΔSCF core-level binding energy from a ground state and a spin-polarised core-hole run (56 atoms, 8 k-points): 36 min on 32 vCPUs (Intel Xeon).", "r²SCAN+rVV10 single point (14 atoms, 32 k-points): 18 s on 4 vCPUs (AMD EPYC).", "r²SCAN single point (14 atoms, 32 k-points): 20 s on 4 vCPUs (AMD EPYC).", "r²SCAN ΔSCF core-level binding energy from a ground state and a spin-polarised core-hole run (56 atoms, 8 k-points): 93 s on 16 vCPUs (AMD EPYC).", "Together these used 20 vCPU-hours."]}}